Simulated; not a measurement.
{"formula": "Au8In2Ge", "space_group": "Immm", "property": "relaxed structure and formation energy", "method": {"name": "r²SCAN", "program": "dft", "known_error": "On alloys and other crystals with few anions or none in our tests, it missed measured formation enthalpies by 0.05 eV per atom and volumes by 1.5% on average. Its competing phases and elements may have used any of our builds. Put on one zero, their energies agreed within 0.13 meV per atom in nine of ten, but about one magnetic run in fifty ended in another state."}, "notes": ["A learned potential took the relaxation's first steps, and DFT finished it. No distortion of lower symmetry was looked for, except any that an order of spins or orbitals brings, so the crystal may be unstable against one.", "The values with spin–orbit coupling rest on a further run, with no atom moved. All the others leave it out.", "The hull is built from a list of measured and predicted phases of these elements, in the same method. Most of those were relaxed by a learned potential and then loosely by DFT, which in a few left the potential's cell as it was.", "In our tests the cohesive energies of 22 transition metals missed by 0.4 eV per atom on average, and a compound carries its elements' errors in proportion.", "The states at the Fermi level are averaged over about 0.1 eV.", "A label such as Au1 counts that element's sites, in the structure's order.", "The formation energy is relative to fcc Au, tetragonal In and diamond Ge.", "Our list of phases has no other structure of this formula, so none was compared."], "structure": {"cell": {"a": 4.034, "b": 8.769, "c": 11.864}, "sites": [["Au", "4g", 0, 0.2471, 0], ["Au", "4i", 0, 0, 0.1674], ["Au", "8l", 0, 0.2363, 0.3348], ["In", "4j", 0.5, 0, 0.3534], ["Ge", "2b", 0, 0.5, 0.5]], "relaxed_in": "r²SCAN", "before_relaxation": {"source": "a calculated one from the Alexandria database", "space_group": "Immm", "cell": {"a": 4.103, "b": 8.689, "c": 12.194}, "sites": [["Au", "4g", 0, 0.2453, 0], ["Au", "4i", 0, 0, 0.17], ["Au", "8l", 0, 0.2422, 0.3359], ["In", "4j", 0.5, 0, 0.3522], ["Ge", "2b", 0, 0.5, 0.5]]}}, "values": {"formation_energy_eV_per_atom": -0.044, "energy_above_hull_meV_per_atom": 59, "cohesive_energy_eV_per_atom": 3.32, "band_gap_eV": 0.0, "states_at_fermi_level_per_eV_per_atom": 0.33, "unenhanced_sommerfeld_coefficient_mJ_per_K2_per_mol_of_atoms": 0.77, "density_g_per_cm3": 14.86, "volume_Å3_per_atom": 19.07, "magnetic_order": "none", "formation_energy_with_spin_orbit_eV_per_atom": -0.045, "band_gap_with_spin_orbit_eV": 0.0, "states_at_fermi_level_with_spin_orbit_per_eV_per_atom": 0.35, "dimensions_of_bonding": 3, "is_polar": false, "nearest_neighbours_Å": {"Au–Au": 2.82, "Au–In": 2.82, "Au–Ge": 2.83}, "neighbours": {"Au1": "6 Au (4 at 2.82 and 2 at 2.94 Å), 2 In at 2.82 Å and 2 Ge at 2.96 Å", "Au2": "2 Ge at 2.83 Å, 8 Au (2 at 2.87, 2 at 2.94 and 4 at 3.07 Å) and 2 In at 2.99 Å [cuboctahedron]", "Au3": "7 Au at 2.82 to 3.07 Å, 3 In (2 at 2.90 and 1 at 3.21 Å) and 1 Ge at 3.03 Å", "In": "10 Au at 2.82 to 3.21 Å and 1 In at 3.48 Å", "Ge": "12 Au (4 at 2.83, 4 at 2.96 and 4 at 3.03 Å) [cuboctahedron]"}, "lowest_mixture_of_other_formulas": [{"formula": "Au10In3", "space_group": "P6_3/m", "share_of_atoms": 0.473, "formation_energy_eV_per_atom": -0.131, "structure_is_from": "the Materials Project"}, {"formula": "Au5In", "space_group": "R32", "share_of_atoms": 0.436, "formation_energy_eV_per_atom": -0.095, "structure_is_from": "Alexandria"}, {"formula": "Ge", "share_of_atoms": 0.091}], "energy_above_that_mixture_meV_per_atom": 59}, "notes_on_the_results": {"notes": ["No lower state came from starting with parallel spins."]}, "run_times": {"relaxation_and_ground_state": ["The learned potential PET-MAD, first guess at the structure, which DFT may not use (11 atoms): 8 s on 4 vCPUs (AMD EPYC).", "r²SCAN single point, 5 runs (11 atoms): from 13 s (144 k-points, light settings) to 40 s (384 k-points) on 4 vCPUs (Intel Xeon), summing to 2.1 min.", "r²SCAN relaxation, 2 runs (11 atoms): 18 s (225 k-points, 7 steps) and 21 s (384 k-points, 6 steps) on 16 vCPUs (Intel Xeon).", "r²SCAN single point with band energies (11 atoms, 288 k-points, bands at 193 k-points): 16 s on 16 vCPUs (Intel Xeon).", "r²SCAN single point with density of states (11 atoms, 128 k-points, 1,024-point k-mesh for the density of states): 21 s on 16 vCPUs (Intel Xeon).", "r²SCAN+SOC single point with density of states (11 atoms, 128 k-points, 1,024-point k-mesh for the density of states): 94 s on 16 vCPUs (Intel Xeon).", "Together these used 54 vCPU-minutes."]}}